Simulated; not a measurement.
{"material": "amorphous SiO₂/largely crystalline HfO₂ with an oxide layer of 75% Ba and 25% Sc", "family": "dipole layers between amorphous silica and largely crystalline hafnia", "design": {"dopant": "Ba", "codopant": "Sc", "share": 25}, "added_cations_1e14_per_cm2": {"Ba": 5.44, "Sc": 1.81}, "method": "Learned potentials made this structure. NEP89 quenched the two films, and PET-MAD relaxed them, and then, with every mass set to 25 u, melted the middle of the stack at 5000 K, held it at 3200 K for 4.5 ps, cooled it to 1400 K in 9 ps and then to 100 K, and relaxed it. r²SCAN at 500 eV (PAW, Γ point, dipole correction) then relaxed it for up to 12 steps, towards 0.12 eV/Å. Atoms tagged 0 stayed where the potentials put them, and those tagged 2 moved as one body. The undoped stacks' and crystalline oxides' values were calculated beforehand in the DFT code, with the same PAW files. A threshold shift is the vacuum step of a blank, which is the same stack with a layer of HfO₂, less this stack's.", "check_against_measurements": "This method missed its check: for six elements, differences between mean shifts were 0.32 V off, where 0.25 was allowed and predicting no change gives 0.44. That supports a large change's direction, and not its size. The other quantities are unchecked. No measured shift was compared for Ba. Measured with Sc alone, in other stacks: −0.05 V for a whole film of its oxide, with fixed charge taken out (Adachi et al., ECS Transactions 11(4), 157, 2007).", "limits": "There is no silicon channel, gate metal or fixed charge, and the layer was put at the interface by hand. The potentials have no explicit long-range electrostatics. PET-MAD's energies favour large dipoles more than r²SCAN's do, so it probably exaggerates differences between layers. The slab's free faces can set its gap. The melt's height is fixed by an assumed volume for each oxide, which the added thickness mostly repeats.", "note": "This is one small glass. Its step scatters from glass to glass by 0.6 to 1.2 V, depending on the layer, so only the mean of many is a prediction. A state's shares are as the DFT code divides it among the atoms, and another division would give other shares.", "zero_of_the_shifts": "The blank only adds HfO₂ to HfO₂, which should shift nothing, yet its vacuum step lies 0.26 ± 0.05 V from that of the stack with no layer, for an unknown cause. So the zero of these shifts is unsure by about that much, and those from the blank were mostly more negative than the measured ones.", "threshold_shift_of_all_cells_V": {"mean": -1.13, "standard_error": 0.088, "cells": 126, "mean_from_the_stack_with_no_layer": -0.873}, "r2SCAN": {"vacuum_step_hafnia_less_silica_eV": 0.847, "slab_gap_eV": 3.395, "highest_filled_state_shares": {"Si": 0.0, "O": 0.96, "Hf": 0.04, "Sc": 0.0, "Ba": 0.0}, "lowest_empty_state_shares": {"Si": 0.24, "O": 0.7, "Hf": 0.01, "Sc": 0.0, "Ba": 0.05}, "threshold_shift_V": -2.713, "largest_force_left_eV_per_angstrom": 0.086, "dopants": {"Ba": {"effective_coordination_number": 6.37, "oxygen_bond_angstrom": 2.705, "share_of_its_oxygens_on_Si": 0.62, "share_of_its_oxygens_on_Hf": 0.5}, "Sc": {"effective_coordination_number": 5.41, "oxygen_bond_angstrom": 2.114, "share_of_its_oxygens_on_Si": 0.82, "share_of_its_oxygens_on_Hf": 0.36}}, "Si_O_Si_bridges": 41, "oxygens_on_one_Si": 14, "O_O_bonds": 0}, "structure_from_the_learned_potentials": {"cell_angstrom": [10.5, 10.5, 29.0], "elements": "Si O O O O Si O Si O O O O O O O O Si O O O O Si Si O Si Si Si Si O O O O O O O O O Si O O O Si Si O O O Si O Si Si Si Si O O Si O O O O O O O Si Si O O Si Si O Si O O O O O O O Hf O O O O O O Hf Hf Hf Hf Hf Hf Hf O O Hf Hf Hf Hf Hf Hf Hf Hf Hf Hf O O O O O Hf O O O Hf O O Hf O O O O O O O O O O O O O Hf O O Hf O O O O O Hf O O O O O Sc O O O O Sc Ba Ba Ba Ba O O O O Ba Ba O", "tags": "00000110011001011111111110001000100000011011111001110100100101001111111022111212111212111222212111111221221221112122111222122212221122221112211211111111111111111", "positions_angstrom": [[9.438, 1.567, 7.147], [3.667, 6.087, 7.306], [10.252, 8.343, 5.526], [7.912, 2.169, 7.3], [0.241, 3.894, 8.428], [1.545, 0.258, 10.99], [1.665, 8.091, 14.3], [0.986, 3.529, 7.055], [6.335, 0.138, 7.061], [4.238, 4.001, 12.336], [5.623, 0.449, 11.199], [3.45, 8.221, 8.83], [4.907, 9.695, 5.17], [8.153, 1.001, 10.41], [9.073, 8.654, 8.026], [1.432, 5.249, 12.783], [10.288, 3.842, 15.085], [6.21, 3.972, 13.883], [10.352, 5.109, 10.933], [4.128, 9.459, 12.746], [9.503, 6.565, 13.13], [6.254, 6.707, 10.58], [1.465, 1.149, 15.576], [0.308, 2.281, 15.331], [9.772, 4.739, 9.468], [6.342, 1.71, 7.417], [2.511, 9.424, 8.24], [1.383, 8.343, 5.73], [1.128, 9.618, 12.06], [2.467, 2.821, 7.177], [5.47, 8.047, 7.11], [5.261, 2.635, 6.6], [1.737, 0.283, 14.217], [9.355, 0.16, 6.366], [1.267, 4.969, 6.381], [10.402, 2.577, 6.291], [9.43, 6.233, 8.766], [3.481, 10.419, 5.581], [10.253, 1.352, 8.541], [1.854, 10.194, 9.488], [5.202, 6.406, 9.354], [2.72, 5.62, 6.06], [4.333, 0.508, 12.252], [6.551, 2.84, 11.471], [6.011, 1.879, 9.009], [5.786, 7.84, 11.653], [10.314, 5.301, 12.619], [7.583, 8.795, 5.781], [6.082, 9.27, 6.246], [6.582, 1.573, 10.501], [4.447, 7.862, 12.6], [9.056, 7.707, 9.325], [2.229, 6.995, 5.296], [4.661, 1.377, 13.543], [9.071, 9.065, 6.437], [2.196, 9.582, 5.011], [0.471, 3.577, 18.039], [1.453, 8.596, 7.336], [3.56, 4.339, 5.393], [7.525, 7.424, 9.917], [3.37, 10.364, 7.222], [9.91, 8.342, 10.455], [4.518, 7.212, 8.119], [3.714, 2.834, 6.08], [0.296, 1.368, 10.961], [6.429, 5.354, 11.425], [0.947, 9.436, 13.688], [5.86, 4.064, 12.31], [8.953, 3.34, 9.89], [9.552, 1.792, 9.977], [2.953, 0.96, 11.466], [3.457, 1.497, 5.15], [0.361, 9.904, 21.962], [3.866, 2.13, 22.171], [3.282, 6.956, 12.003], [0.124, 8.614, 18.315], [5.67, 8.477, 20.106], [7.364, 0.658, 23.551], [5.237, 6.006, 19.383], [7.36, 9.904, 21.964], [2.984, 6.911, 17.167], [2.892, 1.878, 15.844], [2.227, 3.372, 20.428], [5.612, 7.065, 23.982], [7.21, 6.996, 19.279], [3.864, 0.656, 23.55], [0.7, 2.459, 19.615], [5.92, 9.853, 18.437], [3.877, 7.573, 18.976], [2.112, 8.495, 22.447], [9.113, 3.248, 22.467], [9.111, 4.622, 23.936], [2.114, 1.808, 23.986], [9.067, 4.522, 18.174], [5.613, 8.495, 22.447], [9.142, 9.698, 19.226], [2.078, 5.132, 17.157], [7.118, 2.323, 19.73], [1.746, 10.042, 18.612], [3.898, 4.523, 19.923], [4.189, 1.919, 17.539], [7.362, 5.914, 23.561], [3.862, 5.915, 23.561], [7.749, 8.674, 18.171], [9.112, 7.064, 23.982], [5.611, 9.869, 23.914], [7.724, 6.022, 17.618], [2.11, 4.622, 23.935], [5.614, 3.247, 22.467], [7.666, 0.515, 19.032], [5.576, 3.448, 20.383], [0.29, 6.047, 17.859], [0.362, 5.914, 23.56], [1.224, 10.475, 16.674], [3.86, 4.655, 21.982], [0.363, 0.658, 23.55], [0.116, 0.54, 19.437], [2.362, 1.459, 18.641], [2.022, 8.415, 20.049], [0.361, 4.656, 21.98], [5.612, 4.623, 23.935], [7.363, 4.657, 21.981], [3.687, 9.592, 18.339], [0.363, 2.133, 22.171], [9.115, 9.867, 23.915], [2.111, 7.064, 23.98], [5.532, 0.352, 16.711], [3.863, 7.378, 22.165], [0.362, 7.378, 22.163], [9.113, 8.494, 22.447], [9.031, 5.869, 19.735], [9.166, 3.0, 20.111], [2.114, 3.247, 22.467], [9.114, 1.807, 23.989], [7.362, 7.378, 22.164], [7.364, 2.132, 22.172], [3.304, 4.862, 15.287], [5.326, 1.295, 19.098], [0.401, 6.97, 19.632], [5.615, 1.807, 23.989], [2.114, 9.87, 23.915], [2.422, 5.953, 19.484], [9.109, 8.175, 20.392], [3.858, 9.903, 21.962], [2.595, 6.266, 13.96], [7.466, 3.272, 18.091], [5.418, 7.952, 17.607], [5.218, 2.994, 16.175], [9.007, 4.082, 16.043], [4.18, 3.157, 14.468], [9.787, 7.392, 15.81], [5.668, 5.694, 16.154], [2.697, 4.964, 10.595], [7.357, 2.029, 15.477], [3.533, 3.887, 18.012], [4.629, 7.276, 14.104], [9.849, 3.954, 13.5], [0.831, 5.039, 15.469], [3.845, 9.273, 15.592], [8.433, 8.91, 12.233], [9.918, 9.476, 14.175]]}, "structure_after_r2SCAN": {"cell_angstrom": [10.5, 10.5, 29.0], "elements": "Si O O O O Si O Si O O O O O O O O Si O O O O Si Si O Si Si Si Si O O O O O O O O O Si O O O Si Si O O O Si O Si Si Si Si O O Si O O O O O O O Si Si O O Si Si O Si O O O O O O O Hf O O O O O O Hf Hf Hf Hf Hf Hf Hf O O Hf Hf Hf Hf Hf Hf Hf Hf Hf Hf O O O O O Hf O O O Hf O O Hf O O O O O O O O O O O O O Hf O O Hf O O O O O Hf O O O O O Sc O O O O Sc Ba Ba Ba Ba O O O O Ba Ba O", "tags": "00000110011001011111111110001000100000011011111001110100100101001111111022111212111212111222212111111221221221112122111222122212221122221112211211111111111111111", "positions_angstrom": [[9.438, 1.567, 7.147], [3.667, 6.087, 7.306], [10.252, 8.343, 5.526], [7.912, 2.169, 7.3], [0.241, 3.894, 8.428], [1.645, 0.432, 10.937], [1.825, 8.549, 14.352], [0.986, 3.529, 7.055], [6.335, 0.138, 7.061], [4.455, 4.352, 12.251], [5.722, 0.626, 11.196], [3.45, 8.221, 8.83], [4.907, 9.695, 5.17], [8.214, 1.095, 10.395], [9.073, 8.654, 8.026], [1.537, 5.733, 12.716], [10.613, 4.386, 15.091], [6.489, 4.209, 13.747], [10.447, 5.201, 10.923], [4.227, 9.747, 12.701], [9.548, 6.865, 13.026], [6.369, 6.908, 10.553], [1.764, 1.662, 15.495], [0.656, 2.849, 15.358], [9.83, 4.785, 9.49], [6.342, 1.71, 7.417], [2.511, 9.424, 8.24], [1.383, 8.343, 5.73], [1.214, 9.87, 12.068], [2.467, 2.821, 7.177], [5.47, 8.047, 7.11], [5.261, 2.635, 6.6], [1.846, 0.765, 14.125], [9.355, 0.16, 6.366], [1.267, 4.969, 6.381], [10.402, 2.577, 6.291], [9.43, 6.233, 8.766], [3.481, 10.419, 5.581], [10.253, 1.352, 8.541], [1.889, 10.253, 9.464], [5.283, 6.512, 9.363], [2.72, 5.62, 6.06], [4.404, 0.782, 12.186], [6.65, 3.048, 11.33], [6.029, 1.932, 8.987], [5.9, 8.056, 11.599], [10.432, 5.631, 12.568], [7.583, 8.795, 5.781], [6.082, 9.27, 6.246], [6.661, 1.716, 10.469], [4.595, 8.164, 12.583], [9.16, 7.73, 9.323], [2.229, 6.995, 5.296], [4.692, 1.727, 13.418], [9.071, 9.065, 6.437], [2.196, 9.582, 5.011], [0.878, 4.173, 17.956], [1.453, 8.596, 7.336], [3.56, 4.339, 5.393], [7.613, 7.64, 9.875], [3.37, 10.364, 7.222], [10.117, 8.313, 10.394], [4.518, 7.212, 8.119], [3.714, 2.834, 6.08], [0.392, 1.537, 10.904], [6.707, 5.568, 11.347], [1.082, 9.856, 13.717], [6.071, 4.302, 12.201], [8.993, 3.418, 9.91], [9.607, 1.886, 9.964], [3.053, 1.167, 11.313], [3.457, 1.497, 5.15], [0.796, 10.684, 21.78], [4.301, 2.91, 21.988], [3.407, 7.284, 12.014], [0.567, 9.179, 18.16], [6.105, 9.129, 19.914], [7.799, 1.437, 23.368], [5.641, 6.671, 19.226], [7.795, 10.683, 21.781], [3.373, 7.425, 17.008], [3.233, 2.308, 15.736], [2.636, 4.068, 20.254], [6.047, 7.844, 23.799], [7.638, 7.614, 19.242], [4.299, 1.436, 23.367], [1.109, 3.06, 19.538], [6.33, 10.43, 18.212], [4.269, 8.201, 18.804], [2.548, 9.275, 22.264], [9.548, 4.028, 22.284], [9.546, 5.402, 23.753], [2.549, 2.587, 23.804], [9.454, 5.11, 18.198], [6.048, 9.274, 22.264], [9.544, 10.306, 18.889], [2.421, 5.673, 17.105], [7.501, 2.865, 19.597], [2.125, 10.657, 18.544], [4.328, 5.164, 19.763], [4.532, 2.437, 17.447], [7.797, 6.694, 23.378], [4.297, 6.694, 23.378], [8.119, 9.204, 17.963], [9.547, 7.843, 23.799], [6.046, 10.648, 23.731], [8.083, 6.592, 17.602], [2.546, 5.402, 23.753], [6.049, 4.026, 22.285], [8.104, 1.167, 18.612], [6.006, 4.094, 20.193], [0.65, 6.614, 17.816], [0.797, 6.693, 23.377], [1.514, 11.042, 16.626], [4.296, 5.434, 21.799], [0.798, 1.437, 23.367], [0.458, 1.167, 19.294], [2.739, 2.07, 18.581], [2.432, 9.065, 19.937], [0.797, 5.435, 21.797], [6.047, 5.402, 23.752], [7.798, 5.436, 21.798], [4.052, 10.239, 18.198], [0.798, 2.912, 21.988], [9.55, 10.647, 23.732], [2.546, 7.843, 23.797], [5.846, 0.912, 16.534], [4.298, 8.158, 21.982], [0.797, 8.157, 21.98], [9.548, 9.273, 22.264], [9.441, 6.554, 19.701], [9.561, 3.691, 19.947], [2.55, 4.026, 22.284], [9.549, 2.586, 23.806], [7.797, 8.157, 21.981], [7.8, 2.912, 21.989], [3.565, 5.256, 15.194], [5.741, 1.857, 18.966], [0.813, 7.614, 19.557], [6.051, 2.587, 23.806], [2.549, 10.649, 23.732], [2.839, 6.607, 19.34], [9.515, 8.933, 20.213], [4.293, 10.682, 21.779], [2.717, 6.674, 13.995], [7.806, 3.9, 18.013], [5.717, 8.596, 17.368], [5.545, 3.505, 16.086], [9.37, 4.693, 16.065], [4.473, 3.563, 14.395], [9.93, 7.827, 15.834], [5.931, 6.155, 16.171], [2.797, 5.327, 10.626], [7.763, 2.591, 15.559], [3.941, 4.468, 17.884], [4.819, 7.644, 14.091], [10.082, 4.33, 13.537], [1.137, 5.632, 15.372], [4.116, 9.778, 15.487], [8.663, 9.117, 12.17], [10.039, 9.885, 14.158]]}, "run_times": ["melt and quench of 2 cells with the learned potential PET-MAD, 64 runs (161 atoms): 2,143 to 4,355 s each on 4 vCPUs (AMD EPYC, Intel Xeon).", "r²SCAN relaxation, 127 runs (161 atoms): 105 to 1,159 s each on 16 vCPUs (AMD EPYC, Intel Xeon).", "HSE06 single point, 4 runs (161 atoms): 403 to 1,160 s each on 16 vCPUs (AMD EPYC, Intel Xeon)."]}